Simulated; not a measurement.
{"formula": "MgCdTe2", "space_group": "P3m1", "property": "dielectric response", "method": {"name": "r²SCAN perturbation theory for the field, and r²SCAN+rVV10 finite displacements for the vibrations, at 0 K", "program": "dft", "known_error": "In our tests against measurements, in r²SCAN, electronic permittivities of main-group and closed-shell compounds were typically 4% too high (65 crystals), and static ones under 20 were 4% off (85, mostly measured at room temperature)."}, "notes": ["The indices and the reflectance, at normal incidence, hold well below the gap and above the vibrations, and the polarisability is by Clausius and Mossotti's relation. A single permittivity is a mean over directions, and the single index and the reflectance follow from the mean electronic permittivity. The principal indices are listed lowest first, and the birefringence is their spread.", "Tensors have x along a and y in the plane of a and b, and a Born tensor is that of the atom at its site's listed position, with a row for each direction of the field. An element's sites are numbered in the structure's order.", "The listed frequencies are harmonic, at Γ and transverse, with each degenerate set given once. Stability away from Γ wasn't calculated.", "The static permittivity is for a cell that keeps its shape, so it leaves out any part from a piezoelectric strain.", "The values leave out spin–orbit coupling.", "The remaining notes are on the crystal's structure and ground state.", "The gap in r²SCAN+rVV10 is typically 20 to 30% too narrow, by our tests.", "With spin–orbit coupling a gap in r²SCAN+rVV10 is usually too narrow, so it needn't be nearer the real one than the gap without."], "structure": {"cell": {"a": 4.584, "c": 7.483}, "sites": [["Mg", "1a", 0, 0, 0], ["Cd", "1b", "1/3", "2/3", 0.4951], ["Te", "1a", 0, 0, 0.6266], ["Te", "1b", "1/3", "2/3", 0.1175]], "relaxed_in": "r²SCAN+rVV10", "starting_structure": "a calculated one from the Alexandria database"}, "values": {"static_permittivity": 8.58, "electronic_permittivity": 6.02, "ionic_permittivity": 2.57, "refractive_index": 2.45, "principal_refractive_indices": [2.451, 2.454, 2.454], "birefringence": 0.003, "reflectance_below_the_gap": 0.177, "electronic_polarisability_Å3_per_formula_unit": 20.3, "static_permittivity_tensor": [[8.51, 0, 0], [0, 8.51, 0], [0, 0, 8.74]], "electronic_permittivity_tensor": [[6.02, 0, 0], [0, 6.02, 0], [0, 0, 6.01]], "born_charges_e": [{"site": "Mg", "mean": 1.94, "tensor": [[1.84, 0, 0], [0, 1.84, 0], [0, 0, 2.14]]}, {"site": "Cd", "mean": 2.13, "tensor": [[2.17, 0, 0], [0, 2.17, 0], [0, 0, 2.05]]}, {"site": "Te1", "mean": -2.12, "tensor": [[-2.14, 0, 0], [0, -2.14, 0], [0, 0, -2.09]]}, {"site": "Te2", "mean": -1.94, "tensor": [[-1.87, 0, 0], [0, -1.87, 0], [0, 0, -2.1]]}], "infrared_active_frequencies_cm-1": [33, 116, 140, 142, 243, 250], "permittivity_that_each_adds": [0.06, 0.08, 0.89, 0.42, 0.7, 0.42], "other_optical_frequencies_cm-1": [], "highest_polar_longitudinal_frequency_cm-1": 277}, "ground_state": {"method": "r²SCAN+rVV10", "program": "dft", "energy_above_hull_meV_per_atom": 4, "magnetic_order": "none"}, "notes_on_the_results": {"notes": ["Of the 2.57 that the ions add to the mean permittivity, 0.89 comes from the vibration at 140 cm⁻¹ (kinetic energy 50% Cd and 50% Te), 0.70 from that at 243 cm⁻¹ (84% Mg and 16% Te) and 0.42 from that at 142 cm⁻¹ (52% Te and 48% Cd). The polar vibrations' mean frequency, weighted by what each adds and taken over inverse squares, is 166 cm⁻¹. That leaves out those under 116 cm⁻¹, which together add only 0.06.", "The lowest optical vibration's kinetic energy is 69% Te and 21% Cd, and the highest one's 91% Mg."]}, "run_times": {"this_property": ["r²SCAN+rVV10 finite-difference Γ-point phonons with their ground state (4 atoms, 144 k-points): 22 s on 16 vCPUs (Intel Xeon).", "r²SCAN DFPT permittivity and Born charges with their ground state (4 atoms, 144 k-points, 144-point k-mesh for the density and further k-points of its own for the field's response): 47 s on 4 vCPUs (AMD EPYC).", "Together these used 9.0 vCPU-minutes."]}}